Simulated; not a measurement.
{"formula": "BaZn2As2", "space_group": "I4/mmm", "property": "electric field gradients and quadrupole couplings", "method": {"name": "r²SCAN", "program": "dft", "known_error": "In our tests on 74 crystals, 83 quadrupole couplings of various elements lay typically 10% from the measured ones, and within 25% four times in five, though small ones can be far off."}, "notes": ["The gradients are for atoms at rest. Vzz is the tensor's principal value of largest size. A coupling is the size of eQVzz/h, for the isotope's tabulated quadrupole moment Q (Stone, IAEA, INDC(NDS)-0833, 2021).", "The remaining notes are on the crystal's structure and ground state.", "A real form can lie above another if it is made at high pressure or temperature. DFT can also misrank two forms, as r²SCAN puts rutile above anatase, and hcp Co above bcc."], "caution": "Some of these results are doubtful; see the notes after them.", "values": {"sites": {"Ba": {"Vzz_1e21_V_per_m2": -1.1, "asymmetry": 0.0, "isotope": "137Ba", "quadrupole_coupling_size_MHz": 6.26, "highest_NQR_line_MHz": 3.13}, "Zn": {"Vzz_1e21_V_per_m2": -0.44, "asymmetry": 0.0, "isotope": "67Zn", "quadrupole_coupling_size_MHz": 1.3, "highest_NQR_line_MHz": 0.39}, "As": {"Vzz_1e21_V_per_m2": -0.05, "asymmetry": 0.0, "Vzz_axis": "along c", "isotope": "75As", "quadrupole_coupling_size_MHz": 0.394, "highest_NQR_line_MHz": 0.197}}}, "structure": {"cell": {"a": 4.113, "c": 13.636}, "sites": [["Ba", "2a", 0, 0, 0], ["Zn", "4d", 0, 0.5, 0.25], ["As", "4e", 0, 0, 0.3617]], "relaxed_in": "r²SCAN", "starting_structure": "a calculated one from the Materials Project"}, "ground_state": {"method": "r²SCAN", "program": "dft", "energy_above_hull_meV_per_atom": 28, "magnetic_order": "none"}, "notes_on_the_results": {"notes": ["By Löwdin's projections, As's p orbital along the axis of Vzz holds 1.49 electrons, and the two across it 1.48 each on average. These counts move charge from anions to cations, so they compare only between sites with like neighbours, and to about 0.03 electron. In our tests an imbalance of under 0.2 electron followed the gradient poorly.", "At Ba and Zn, a coarser mesh of k-points may change the gradient by up to a quarter, or by 0.04 × 10²¹ V/m² where it is small.", "The remaining notes are on the crystal's structure and ground state.", "The crystal lies 28 meV per atom above another structure of this formula, a measured one (COD 7221354) in space group Pnma.", "The ground state's bands, in r²SCAN, touch or overlap only slightly, and that functional can close a real gap."]}, "run_times": {"this_property": ["r²SCAN single point with electric field gradients, 2 runs (5 atoms): 11 s (1,728 k-points) and 19 s (3,456 k-points) on 4 vCPUs (AMD EPYC).", "r²SCAN single point (5 atoms, 800 k-points): 16 s on 4 vCPUs (AMD EPYC).", "Together these used 3.1 vCPU-minutes."]}}